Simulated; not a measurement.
{"formula": "Sr2AuIn", "space_group": "P4/mmm", "property": "electric field gradients and quadrupole couplings", "method": {"name": "r²SCAN", "program": "dft", "known_error": "These runs use's own PAW data, which differ from the ground state's."}, "notes": ["The gradients are for atoms at rest. Vzz is the tensor's principal value of largest size. A coupling is the size of eQVzz/h, for the isotope's tabulated quadrupole moment Q (Stone, IAEA, INDC(NDS)-0833, 2021).", "Spin–orbit coupling is left out, which can move the gradients at and beside Au and In. In our tests it moved some heavy elements' by next to nothing, and Bi's in Bi₂Se₃ by over half."], "caution": "Some of these results are doubtful; see the notes after them.", "values": {"sites": {"Sr": {"Vzz_1e21_V_per_m2": -0.62, "asymmetry": 0.0, "isotope": "87Sr", "quadrupole_coupling_size_MHz": 4.54, "highest_NQR_line_MHz": 0.757}, "Au": {"Vzz_1e21_V_per_m2": -4.11, "asymmetry": 0.0, "Vzz_axis": "along c", "isotope": "197Au", "quadrupole_coupling_size_MHz": 54.3, "highest_NQR_line_MHz": 27.2}, "In": {"Vzz_1e21_V_per_m2": -9.78, "asymmetry": 0.0, "isotope": "115In", "quadrupole_coupling_size_MHz": 182, "highest_NQR_line_MHz": 30.4}}}, "structure": {"cell": {"a": 3.829, "c": 8.319}, "sites": [["Sr", "2g", 0, 0, 0.2291], ["Au", "1c", 0.5, 0.5, 0], ["In", "1d", 0.5, 0.5, 0.5]], "relaxed_in": "r²SCAN", "starting_structure": "a calculated one from the Alexandria database"}, "ground_state": {"method": "r²SCAN", "program": "dft", "energy_above_hull_meV_per_atom": 58, "magnetic_order": "none"}, "notes_on_the_results": {"notes": ["By Löwdin's projections in the DFT code, Au's d orbitals hold 9.71 electrons, and dxy + dx²−y² − (dxz + dyz)/2 − dz² is 0.00, with z along the axis of Vzz. These counts move charge from anions to cations, so they compare only between sites with like neighbours, and to about 0.03 electron. A positive imbalance makes Vzz more positive, but uneven p orbitals, which aren't counted, often outweigh it.", "The gradient at Au is less sure than the known error says. Those of linear gold(I) were 11 to 38% too small, and those of square-planar gold(III) up to 1.9 mm/s off, most of all where the measured one is near zero.", "At Sr and In, a coarser mesh of k-points may change the gradient by up to a quarter, or by 0.04 × 10²¹ V/m² where it is small."]}, "run_times": {"this_property": ["r²SCAN single point with electric field gradients (4 atoms, 8,100 k-points): 35 s on 4 vCPUs (Intel Xeon).", "r²SCAN single point with electric field gradients on a coarser k-mesh as a check (4 atoms, 3,150 k-points): 83 s on 4 vCPUs (Intel Xeon).", "r²SCAN single point (4 atoms, 1,690 k-points): 19 s on 4 vCPUs (AMD EPYC).", "Together these used 9.1 vCPU-minutes."]}}